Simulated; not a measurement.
{"formula": "HfGeSe", "space_group": "P4/nmm", "property": "electron–phonon coupling and superconductivity", "method": {"name": "Harmonic phonons and their coupling to the electrons by linear response in r²SCAN, without spin–orbit coupling, and then the isotropic Eliashberg equations, with an assumed μ* of 0.13, the conventional value (arXiv:cond-mat/9604124), which we take at the phonons' root mean square energy", "program": "dft", "known_error": "In our tests on 39 superconductors it gave 0.3 to 5.5 times the measured transition temperature, and typically 1.3 times, on 20 its λ was typically 1.5 times the value inferred from experiment, and a few metals that hardly superconduct, or don't, got transitions of up to 12 K."}, "notes": ["The mesh of phonons stands for a supercell 11 Å wide. The electrons' smearing of 0.4 eV, with which the phonons were calculated, can hide a weak charge-density wave. For the sums over the Fermi surface, the phonons and their coupling were interpolated onto a much denser mesh.", "A transition temperature of zero means that none was found down to 0.1 K."], "caution": "Some of these results are doubtful; see the notes after them.", "values": {"electron_phonon_coupling_lambda": 0.11, "lambda_by_the_element_that_moves": {"Hf": 0.04, "Ge": 0.04, "Se": 0.03}, "three_lowest_branches_share_of_lambda_percent": 15, "most_strongly_coupled_share_of_the_zone_that_gives_half_of_lambda_percent": 32, "superconducting_temperature_K": 0.0, "superconducting_temperature_at_other_mu_star_K": {"0.10": 0, "0.16": 0}, "superconducting_temperature_anisotropic_K": 0.0, "sommerfeld_coefficient_with_phonon_enhancement_mJ_per_K2_per_mol_of_formula_units": 0.8, "states_of_both_spins_at_fermi_level_per_eV_per_atom": 0.1, "plasma_energy_eV": 2.7, "root_mean_square_fermi_speed_1e6_m_per_s": 0.72, "coupling_weighted_logarithmic_mean_phonon_energy_meV": 19, "coupling_weighted_root_mean_square_phonon_energy_meV": 21, "lambda_times_mean_square_phonon_energy_meV2": 49, "phonon_energy_below_which_half_of_lambda_lies_meV": 20, "highest_phonon_energy_meV": 30}, "structure": {"origin_choice": 2, "cell": {"a": 3.705, "c": 8.227}, "sites": [["Hf", "2c", 0.25, 0.25, 0.2604], ["Ge", "2a", 0.75, 0.25, 0], ["Se", "2c", 0.25, 0.25, 0.621]], "relaxed_in": "r²SCAN", "starting_structure": "a measured one from the Crystallography Open Database"}, "ground_state": {"method": "r²SCAN", "program": "dft", "energy_above_hull_meV_per_atom": 0, "magnetic_order": "none"}, "notes_on_the_results": {"notes": ["The density of states is averaged over much less than 0.1 eV, and a mean over that range differs from it.", "With an eighth of the points on the mesh for the Fermi surface, λ comes out within 1%. The full mesh's density of states is within 3% of the converged one. The phonons' own mesh wasn't refined. At q = (0.5, 0, 0), q = (0.5, 0, 0.5), q = (0.5, 0.5, 0) and q = (0.5, 0.5, 0.5) in the reciprocal axes of the cell that is given, where a distortion would double the primitive cell, the phonons are merely interpolated, so an instability there could be missed."]}, "run_times": {"this_property": ["r²SCAN single point, 2 runs (6 atoms): 5 s (72 k-points) and 18 s (768 k-points) on 4 vCPUs (Intel Xeon).", "r²SCAN relaxation (6 atoms, 384 k-points, 6 steps): 15 s on 4 vCPUs (Intel Xeon).", "r²SCAN DFPT electron–phonon coupling with its ground state, Boltzmann resistivity and Eliashberg equations (6 atoms, 486 k-points, 18-point q-mesh, 9,216-point fine k- and q-mesh): 13 min on 60 vCPUs (Intel Xeon).", "Together these used 13 vCPU-hours."]}}